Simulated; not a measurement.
{"formula": "Tl2S3", "space_group": "Cmc2_1", "property": "refractive index and optical absorption", "method": {"name": "r²SCAN+rVV10 by independent particles, moved to HSE06's gap, without excitons, local fields, phonons or spin–orbit coupling", "program": "dft", "known_error": "In our tests on 54 crystals with direct gaps over 1.2 eV, it missed the refractive index measured below the gap by 3% on average, while Abbe numbers were about a quarter too high, and absorption near the edge was often only half the measured."}, "notes": ["Local fields, which are strong in a molecule or a molecular ion, would lower the index most along its bonds, and can halve the birefringence. If p, d or f levels of Tl form a band edge, spin–orbit coupling mixes them, which can brighten a weak or forbidden transition, though not one that parity forbids, and can shrink the spread between polarisations.", "The onsets share the error of HSE06's gap. In our tests on 150 semiconductors to which it gave 1 to 4 eV, HSE06 missed the measured gap by 0.3 eV on average, and was up to about 1 eV too narrow in ionic ones.", "Coordinates of k are in the reciprocal axes of the conventional cell.", "The remaining notes are on the crystal's structure and ground state.", "Without spin–orbit coupling, a narrow gap in r²SCAN+rVV10 of a compound of Sb, Te, Hg or Tl can be too wide as well as too narrow."], "caution": "Some of these results are doubtful; see the notes after them.", "structure": {"cell": {"a": 6.942, "b": 10.314, "c": 7.269}, "sites": [["Tl", "4a", 0, 0.0722, 0], ["Tl", "4a", 0, 0.4074, 0.1892], ["S", "4a", 0, 0.2806, 0.6382], ["S", "8b", 0.2357, 0.3176, 0.8079]], "relaxed_in": "r²SCAN+rVV10", "starting_structure": "a calculated one, made by putting other elements into a structure from the Materials Project or the Crystallography Open Database and relaxing it with the learned potential PET-OMat"}, "values": {"refractive_index_at_long_wavelengths": 2.85, "electronic_permittivity": 8.15, "refractive_index_at_589_nm": 3.3, "refractive_index_at_589_nm_by_polarisation": {"along a": 3.51, "along b": 3.19, "along c": 3.2}, "birefringence_at_long_wavelengths": 0.19, "birefringence_at_589_nm": 0.327, "abbe_number": null, "onset_of_direct_absorption_at_1_per_μm_eV": 1.64, "onset_above_band_gap_eV": 0.37, "onset_of_direct_absorption_at_10_per_μm_eV": 2.48, "direct_absorption_at_589_nm_per_μm": 5.2, "efficiency_of_an_ideal_solar_cell_0.5_μm_thick_by_direct_absorption_percent": 21.7}, "ground_state": {"method": "r²SCAN+rVV10", "program": "dft", "energy_above_hull_meV_per_atom": 14, "magnetic_order": "none"}, "notes_on_the_results": {"notes": ["Every transition is moved up by 0.41 eV, which makes the least direct gap 1.31 eV, as in HSE06. The band gap in HSE06 is 1.27 eV, and without phonons nothing is absorbed between the two.", "The transition across r²SCAN+rVV10's least direct gap, at the zone-boundary point k = (0, 1, 0), is weak: its Kane energy 2|p|²/m is 0.08 eV, as a mean over polarisations (0.25 along a, 0.00 along b and 0.00 along c). The first transition at that point whose mean Kane energy is 1 eV or more lies 1.13 eV higher.", "Direct absorption that is under 1 per μm, but can still matter in a thick piece, begins at the least direct gap of 1.31 eV.", "Some polarisation reaches 1 per μm at 1.61 eV, and at 1.99 eV all of them do, a spread of 0.38 eV. By axis, it is first reached at 1.99 eV along a, 1.61 eV along b and 1.71 eV along c.", "Up to 8 eV, the mean ε₂, smoothed by 0.1 eV, has peaks of 10 at 4.7 eV and 9.8 at 5.8 eV.", "Light of 589 nm lies above the direct gap, so the index there is the real part of a complex one, which we haven't tested and which can change fast with the wavelength. The mean index rises by 0.3178 from 656 to 486 nm, for an Abbe number of 7.2, which doesn't count, since the crystal absorbs at or near those wavelengths.", "Sunlight (AM1.5G) offers 36.8 mA/cm² above the band gap of 1.27 eV, of which a film 500 nm thick on a mirror, with no reflection at its front, absorbs 24.5. With only the radiative loss of a perfect absorber with that gap, a film's efficiency would be 21.7%.", "Spin–orbit coupling, which is left out, narrows the least direct gap by 0.10 eV, and may move the onsets by as much."]}, "run_times": {"this_property": ["HSE06 single point with band energies (10 atoms, 64 k-points, bands at 3 k-points): 26 s on 16 vCPUs (AMD EPYC).", "r²SCAN+rVV10 single point with independent-particle optics (10 atoms, 128 k-points, 64-point k-mesh for the optics, 92 bands, k·p interpolation between the k-points): 82 s on 4 vCPUs (Intel Xeon).", "r²SCAN+rVV10 single point with independent-particle optics (10 atoms, 128 k-points, 1 k-point for the optics, 16 empty bands): 58 s on 4 vCPUs (Intel Xeon).", "Together these used 16 vCPU-minutes."]}}